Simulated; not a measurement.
{"material": "amorphous Zr₀.₈Sr₀.₂O₁.₈ on monolayer MoS₂", "family": "amorphous insulators on monolayer channels", "design": {"channel": "MoS2", "host": "Zr", "guest": "Sr", "share": 0.2, "nitrogen": 0}, "what": "one cell of amorphous Zr₀.₈Sr₀.₂O₁.₈", "formula": "Sr7Zr28O63", "method": "Quenched from the melt with the learned potential PET-MAD, which also gave the vibrations, and relaxed with its cell in r²SCAN (our DFT code). The gap with vibrations is from one snapshot, so its difference from the gap at rest is noisy. A gap is at Γ. It passes over one filled level for every 20 anions, and up to as many empty ones that are spread over fewer than ten atoms. The optical permittivity is from r²SCAN in VASP.", "check_against_measurements": {"summary": "This method failed its check, against 20 barriers for holes by photoemission on MoS₂ and WS₂ of one or more layers. A change of insulator was 1.31 eV off (root mean square), where 0.5 was allowed and predicting no change gives 1.28. The values were 1.0 eV off, and the worst, one each of TiO₂ and ZnO, 2.5 eV. Three changes of channel on silica were 0.95 eV off, against 0.57. Six conduction edges by internal photoemission were from 0.4 eV too low to 1.4 eV too high. These figures are from before hydrogen was tethered to the anions in the melt. The channel's gap, which the barrier for electrons subtracts, is unchecked, as are the density, the permittivity and the bonds.", "properties": {}}, "caveats": ["By our own rule, a cell is partly crystallised if its cations' strongest Bragg peak is over half a perfect crystal's. Glassy ones have 0.15 to 0.4 of it, and some lie between.", "The hybrid's gaps of these glasses can miss those of real films by about 2 eV either way. Silica's is 9.9 eV against a measured 8.9 (Afanas'ev and Stesmans, 2000)."], "quench_ps": 13.8, "partly_crystallised": false, "density_g_cm3": 4.934, "optical_permittivity_zz": 3.968, "gap_ev": {"r2scan": 4.362, "hse06": 5.442, "dielectric_dependent_pbe0": 6.226, "dielectric_dependent_pbe0_with_vibrations": 5.8}, "cations": {"Sr": {"anions_around": 7.0, "median_bond_angstrom": 2.635}, "Zr": {"anions_around": 6.286, "median_bond_angstrom": 2.121}}, "largest_force_left_ev_angstrom": 0.065, "structure_from_learned_potential": {"lattice_angstrom": [[11.334, 0.0, 0.0], [0.0, 11.334, 0.0], [0.0, 0.0, 11.334]], "sites_fractional": [["O", 0.689, 0.7531, 0.4881], ["Zr", 0.1411, 0.8832, 0.527], ["Sr", 0.2618, 0.5572, 0.9194], ["O", 0.7039, 0.0006, 0.5922], ["Zr", 0.6047, 0.088, 0.2829], ["Zr", 0.6614, 0.8196, 0.1721], ["O", 0.9997, 0.5597, 0.0978], ["O", 0.2738, 0.4755, 0.7171], ["Zr", 0.7396, 0.3071, 0.0921], ["O", 0.4244, 0.1064, 0.3061], ["O", 0.9572, 0.906, 0.0912], ["O", 0.4328, 0.2761, 0.5772], ["O", 0.8973, 0.3748, 0.021], ["O", 0.7267, 0.2856, 0.8944], ["Zr", 0.9535, 0.5209, 0.9237], ["Zr", 0.2959, 0.1229, 0.9633], ["O", 0.6144, 0.1699, 0.0399], ["O", 0.5187, 0.567, 0.6039], ["O", 0.1966, 0.984, 0.3569], ["Sr", 0.2387, 0.6428, 0.3234], ["O", 0.3586, 0.1974, 0.7969], ["Zr", 0.9975, 0.2342, 0.9443], ["O", 0.595, 0.1808, 0.4355], ["O", 0.3954, 0.9793, 0.9297], ["O", 0.8078, 0.7578, 0.2527], ["O", 0.0798, 0.2595, 0.1196], ["O", 0.0592, 0.5742, 0.7849], ["O", 0.0417, 0.2741, 0.3495], ["O", 0.7741, 0.2381, 0.6065], ["Zr", 0.8647, 0.0406, 0.1895], ["O", 0.2415, 0.0664, 0.1282], ["Zr", 0.7899, 0.8986, 0.4868], ["O", 0.0902, 0.7179, 0.4786], ["Zr", 0.9994, 0.4003, 0.1995], ["O", 0.7641, 0.9916, 0.3372], ["O", 0.7114, 0.9716, 0.1006], ["O", 0.0562, 0.4832, 0.5726], ["Zr", 0.2962, 0.1498, 0.6344], ["Sr", 0.0402, 0.9154, 0.8667], ["O", 0.5146, 0.7634, 0.0978], ["O", 0.3164, 0.4357, 0.4482], ["Zr", 0.4252, 0.3886, 0.144], ["Zr", 0.5375, 0.273, 0.896], ["O", 0.7904, 0.9139, 0.8643], ["Zr", 0.1135, 0.4044, 0.7294], ["Zr", 0.7424, 0.0772, 0.9185], ["O", 0.8526, 0.7203, 0.6727], ["Zr", 0.1329, 0.9114, 0.1773], ["O", 0.7934, 0.5366, 0.8417], ["O", 0.1072, 0.3933, 0.9141], ["Zr", 0.4124, 0.2781, 0.3964], ["Zr", 0.9289, 0.7269, 0.128], ["O", 0.1329, 0.1224, 0.9011], ["O", 0.0998, 0.489, 0.3172], ["O", 0.5901, 0.4021, 0.0519], ["O", 0.8614, 0.1539, 0.05], ["Zr", 0.3653, 0.8336, 0.0248], ["Zr", 0.7869, 0.7438, 0.8565], ["O", 0.1429, 0.267, 0.6237], ["Zr", 0.6803, 0.6404, 0.6169], ["O", 0.7615, 0.4855, 0.5914], ["O", 0.949, 0.7104, 0.9348], ["Zr", 0.7719, 0.3682, 0.7307], ["O", 0.9045, 0.112, 0.8374], ["Sr", 0.5592, 0.6014, 0.9621], ["O", 0.3906, 0.2647, 0.0163], ["Zr", 0.0182, 0.6622, 0.6299], ["Sr", 0.4562, 0.8648, 0.7282], ["O", 0.7401, 0.718, 0.0328], ["Sr", 0.7346, 0.3499, 0.4124], ["Zr", 0.5986, 0.1475, 0.622], ["Zr", 0.1728, 0.1682, 0.2694], ["O", 0.321, 0.8357, 0.4886], ["O", 0.6272, 0.7214, 0.7721], ["O", 0.0273, 0.0542, 0.2434], ["O", 0.0729, 0.7557, 0.2294], ["Zr", 0.1492, 0.3805, 0.4523], ["O", 0.1859, 0.8509, 0.0149], ["O", 0.6046, 0.1047, 0.804], ["Zr", 0.3714, 0.9313, 0.3514], ["O", 0.1071, 0.8009, 0.6896], ["O", 0.3608, 0.5413, 0.1104], ["O", 0.5291, 0.3641, 0.2904], ["O", 0.9603, 0.9375, 0.5194], ["Sr", 0.9622, 0.1318, 0.6299], ["O", 0.3113, 0.8349, 0.2159], ["O", 0.5908, 0.3198, 0.7167], ["O", 0.9435, 0.3374, 0.7782], ["O", 0.249, 0.2022, 0.4422], ["O", 0.7455, 0.1898, 0.2376], ["O", 0.177, 0.0215, 0.6411], ["O", 0.2981, 0.3044, 0.2449], ["Zr", 0.4383, 0.433, 0.6746], ["O", 0.4426, 0.046, 0.6023], ["O", 0.3837, 0.7282, 0.8906], ["O", 0.4635, 0.4408, 0.8528], ["O", 0.827, 0.403, 0.232], ["O", 0.55, 0.9128, 0.2952]]}, "structure_after_r2scan": {"lattice_angstrom": [[11.241, 0.279, -0.194], [0.279, 11.489, 0.047], [-0.194, 0.047, 10.891]], "sites_fractional": [["O", 0.6676, 0.7628, 0.4695], ["Zr", 0.1545, 0.8716, 0.5389], ["Sr", 0.2281, 0.6198, 0.9121], ["O", 0.7139, 0.002, 0.5879], ["Zr", 0.5982, 0.0913, 0.2431], ["Zr", 0.6737, 0.8194, 0.1877], ["O", 0.9898, 0.5568, 0.1016], ["O", 0.2659, 0.4855, 0.7221], ["Zr", 0.7356, 0.3052, 0.0959], ["O", 0.4172, 0.1122, 0.2895], ["O", 0.9657, 0.9082, 0.0948], ["O", 0.4334, 0.2618, 0.5797], ["O", 0.8903, 0.3732, 0.0222], ["O", 0.7179, 0.2811, 0.8975], ["Zr", 0.9454, 0.516, 0.9239], ["Zr", 0.2997, 0.1225, 0.9669], ["O", 0.6043, 0.1701, 0.0599], ["O", 0.5109, 0.5715, 0.5964], ["O", 0.2107, 0.9817, 0.375], ["Sr", 0.2589, 0.6344, 0.3253], ["O", 0.3667, 0.1849, 0.7968], ["Zr", 0.9918, 0.2314, 0.9424], ["O", 0.5905, 0.1821, 0.4189], ["O", 0.407, 0.978, 0.9515], ["O", 0.8256, 0.7471, 0.2632], ["O", 0.0743, 0.2526, 0.1223], ["O", 0.0443, 0.5665, 0.7812], ["O", 0.0379, 0.2778, 0.3549], ["O", 0.7697, 0.2396, 0.6012], ["Zr", 0.8698, 0.038, 0.1987], ["O", 0.2331, 0.059, 0.1274], ["Zr", 0.7967, 0.8851, 0.4946], ["O", 0.1096, 0.7109, 0.4795], ["Zr", 0.9936, 0.3978, 0.2027], ["O", 0.7643, 0.9713, 0.3306], ["O", 0.7123, 0.9722, 0.0982], ["O", 0.0508, 0.4786, 0.5704], ["Zr", 0.2958, 0.143, 0.6295], ["Sr", 0.0443, 0.9199, 0.8663], ["O", 0.5316, 0.7434, 0.1193], ["O", 0.3217, 0.4339, 0.4728], ["Zr", 0.4072, 0.3999, 0.1379], ["Zr", 0.5264, 0.2781, 0.8904], ["O", 0.7984, 0.9178, 0.8535], ["Zr", 0.1185, 0.4013, 0.7397], ["Zr", 0.7437, 0.0751, 0.9163], ["O", 0.8482, 0.7303, 0.6426], ["Zr", 0.145, 0.9061, 0.1898], ["O", 0.7802, 0.5405, 0.838], ["O", 0.1017, 0.3947, 0.9251], ["Zr", 0.4151, 0.2691, 0.3907], ["Zr", 0.9403, 0.7289, 0.1286], ["O", 0.135, 0.1294, 0.8935], ["O", 0.103, 0.4896, 0.3148], ["O", 0.5794, 0.4007, 0.0553], ["O", 0.8607, 0.1515, 0.0515], ["Zr", 0.3814, 0.8317, 0.0467], ["Zr", 0.7886, 0.752, 0.8512], ["O", 0.1446, 0.2609, 0.6322], ["Zr", 0.6687, 0.6462, 0.6014], ["O", 0.7552, 0.4893, 0.5833], ["O", 0.956, 0.7092, 0.929], ["Zr", 0.7628, 0.3737, 0.7282], ["O", 0.902, 0.1113, 0.8314], ["Sr", 0.5653, 0.5982, 0.9536], ["O", 0.3817, 0.2672, 0.0155], ["Zr", 0.019, 0.6573, 0.6194], ["Sr", 0.4444, 0.868, 0.7274], ["O", 0.7491, 0.7332, 0.0298], ["Sr", 0.7187, 0.355, 0.4078], ["Zr", 0.6057, 0.1513, 0.6088], ["Zr", 0.1731, 0.1654, 0.2692], ["O", 0.3367, 0.826, 0.5117], ["O", 0.6274, 0.7331, 0.7595], ["O", 0.033, 0.0505, 0.2609], ["O", 0.0888, 0.7501, 0.2319], ["Zr", 0.1507, 0.3818, 0.4525], ["O", 0.1983, 0.8371, 0.0194], ["O", 0.6027, 0.1087, 0.7979], ["Zr", 0.3905, 0.939, 0.3831], ["O", 0.1143, 0.7821, 0.7027], ["O", 0.3376, 0.5541, 0.1089], ["O", 0.5117, 0.3805, 0.2946], ["O", 0.9707, 0.9305, 0.5242], ["Sr", 0.9613, 0.1341, 0.6162], ["O", 0.3231, 0.8358, 0.2353], ["O", 0.588, 0.328, 0.7046], ["O", 0.9387, 0.3393, 0.7778], ["O", 0.2495, 0.2039, 0.4437], ["O", 0.7526, 0.1867, 0.2478], ["O", 0.1984, 0.0043, 0.6593], ["O", 0.286, 0.3148, 0.2458], ["Zr", 0.4253, 0.4379, 0.6528], ["O", 0.4395, 0.0358, 0.5606], ["O", 0.3961, 0.7355, 0.8975], ["O", 0.4598, 0.4393, 0.8449], ["O", 0.819, 0.4056, 0.2333], ["O", 0.5456, 0.9253, 0.2793]]}, "run_times": ["r²SCAN and HSE06 on the channel in our DFT code, 2 runs (3 to 12 atoms): 8 to 30 s each on 16 vCPUs (AMD EPYC, Intel Xeon).", "melt, quench and vibrations of the glass with PET-MAD, 6 runs (98 atoms): 1,783 to 4,442 s each on 4 vCPUs (AMD EPYC).", "r²SCAN relaxation of the glass in our DFT code, 6 runs (98 atoms): 86 to 854 s each on 16 vCPUs (AMD EPYC).", "levels of the glass in our DFT code, once with HSE06 and twice with dielectric-dependent PBE0, 6 runs (98 atoms): 192 to 297 s each on 16 vCPUs (AMD EPYC, Intel Xeon).", "melt and quench of the film with PET-MAD, 16 runs (124 atoms): 1,060 to 4,736 s each on 4 vCPUs (AMD EPYC, Intel Xeon).", "relaxation of the sheet on the film with PET-MAD and D3, 16 runs (160 atoms): 455 to 1,430 s each on 4 vCPUs (AMD EPYC, Intel Xeon).", "r²SCAN+rVV10 relaxation of the stack in our DFT code, 16 runs (160 atoms): 55 to 274 s each on 16 vCPUs (AMD EPYC, Intel Xeon)."]}